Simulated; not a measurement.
{"formula": "LaAg2SnSe4", "space_group": "P2/m", "property": "optical response and colour of a metal", "method": {"name": "r²SCAN+rVV10", "program": "dft", "known_error": "In our tests on 21 metals, its reflectance near 633 nm missed the measured one by 4 percentage points in the median, but by 19 to 28 in copper, TiN and AuAl₂, and in an earlier test by 38 in VN."}, "notes": ["The spectrum is that of independent particles, without local fields or spin–orbit coupling. The free electrons' damping isn't calculated, but taken as 0.1 eV. The transitions between bands are smeared by 0.1 eV, and their lifetimes, which would smooth peaks and dips, are left out.", "A reflectance is a flat surface's at normal incidence, and the colour is that of its mirror reflection in daylight. They and ε are means over polarisations. The film is free-standing and has that mean ε, and the sunlight is AM1.5G. The sphere is far smaller than the wavelength, and a value for a range is a mean over photon energy. The dip is the lowest clear local minimum from 390 to 750 nm, and its place is only rough.", "r²SCAN+rVV10 puts the filled d bands of Ag too high, so any transitions from them begin too low, in a true metal by some tenths of an eV. r²SCAN+rVV10 misplaces the f levels of La, so the transitions from or to them are unreliable.", "The lowest plasmon is taken as the first energy at which ε₁ rises through zero with an ε₂ under 2, or under 5 if that zero is sharp. The strongest peak of energy loss can lie far higher. Over 8 eV ε₁ often grazes zero, so the plasmon can be many eV wide, and another zero could have counted. Its energy hasn't been tested against measurement."], "values": {"unscreened_plasma_energy_of_free_electrons_eV": 3.04, "least_unscreened_plasma_energy_over_polarisations_eV": 2.53, "polarisation_of_plasmon_and_onset": "in the direction in which the crystal conducts best", "lowest_plasmon_eV": 14.24, "interband_onset_eV": null, "reflectance_percent": {"450 nm": 36, "550 nm": 27, "633 nm": 30, "650 nm": 31}, "permittivity_at_633_nm": {"ε1": 6.5, "ε2": 6.6}, "dip_in_reflectance": {"wavelength_nm": 570, "reflectance_percent": 26}, "interband_ε2": {"0.5 eV": 3.8, "0.75 eV": 4.3, "1 eV": 2.9, "1.25 eV": 3.2, "1.5 eV": 5.9, "2 eV": 6.1, "3 eV": 11, "5 eV": 10}, "colour_CIELAB": {"L*": 60, "a*": 5, "b*": -10, "C*": 11}, "sunlight_absorbed_by_an_opaque_piece_percent": 67, "daylight_through_a_10_nm_film_percent": 56, "width_of_hyperbolic_range_eV": 0.0, "absorption_of_a_small_sphere_in_water_um2_per_um3": {"400 to 700 nm": 8.2, "700 to 1350 nm": 5.8}, "mean_interband_ε2_from_800_to_2500_nm": 4.0}, "structure": {"cell": {"a": 6.816, "b": 4.203, "c": 7.297, "beta": 111.37}, "sites": [["Ag", "1a", 0, 0, 0], ["Ag", "1f", 0, 0.5, 0.5], ["La", "1e", 0.5, 0.5, 0], ["Sn", "1g", 0.5, 0, 0.5], ["Se", "2m", 0.2418, 0, 0.7337], ["Se", "2n", 0.2381, 0.5, 0.2537]], "relaxed_in": "r²SCAN+rVV10", "starting_structure": "a calculated one from the Alexandria database"}, "ground_state": {"method": "r²SCAN+rVV10", "program": "dft", "energy_above_hull_meV_per_atom": 87, "magnetic_order": "none"}, "notes_on_the_results": {"notes": ["The free electrons' plasma energy is 3.04 eV (3.5 along c, 3.0 along b and 2.5 perpendicular to the bc plane). The plasmon is given for light polarised in the direction in which the crystal conducts best. That polarisation's ε₁ first rises through zero at 1.02 eV, but with an ε₂ of 3.7 that is too damped to count as a plasmon. With such a loss a zero counts only if its width is under a fifth of its energy, and this one's width is 0.27 eV, which depends on the assumed damping. The lowest zero that is sharp, or has little loss, is the plasmon at 14.24 eV.", "Up to 8 eV, the mean ε₂ of the transitions between bands has local peaks of 5.0 at 0.6 eV, 8.4 at 1.8 eV and 13 at 3.4 eV. For light polarised in the direction in which the crystal conducts best, the ε₂ of the transitions between bands is already over 1 at 0.3 eV, the lowest energy that is looked at, so no onset is given. A clear window, in which it stays under 1 just above the plasmon, is looked for only where the plasmon lies under 5 eV.", "At 633 nm, depending on the polarisation, the reflectance runs from 27 to 32%, a contrast of 4 points by the unrounded values.", "Between 0.5 and 5 eV, a small sphere of it in water absorbs with its most prominent peak at 0.91 eV, where its cross-section for each volume is 13 μm² per μm³ and ε is −3.3 + 4.5i for the polarisation that absorbs most. By 5 eV that cross-section has risen further, to 46. The sphere's plasmon needs ε₁ near −3.5 and a small ε₂.", "From 5.39 eV to 5.73 eV, ε₁ is negative for one polarisation and positive for another, and that is the widest of several such stretches. But to count as hyperbolic it has to be larger in size than ε₂ in both, and no such range is 0.05 eV wide. Within that stretch it comes nearest at 5.47 eV, where ε is −0.97 + 10i along b and 0.73 + 8.8i at 45° from a."]}, "run_times": {"this_property": ["r²SCAN+rVV10 single point with independent-particle optics (8 atoms, 300 k-points, 150-point k-mesh for the optics, 131 bands, k·p interpolation between the k-points): 37 s on 16 vCPUs (Intel Xeon)."]}}